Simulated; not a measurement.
{"formula": "Mg6InGa", "space_group": "C2/m", "property": "relaxed structure and formation energy", "method": {"name": "r²SCAN", "program": "dft", "known_error": "On alloys and other crystals with few anions or none in our tests, it missed measured formation enthalpies by 0.05 eV per atom and volumes by 1.5% on average. Its competing phases and elements may have used any of our builds. Put on one zero, their energies agreed within 0.13 meV per atom in nine of ten, but about one magnetic run in fifty ended in another state."}, "notes": ["A learned potential took the relaxation's first steps, and DFT finished it. No distortion of lower symmetry was looked for, except any that an order of spins or orbitals brings, so the crystal may be unstable against one.", "The hull is built from a list of measured and predicted phases of these elements, in the same method. Most of those were relaxed by a learned potential and then loosely by DFT, which in a few left the potential's cell as it was.", "The states at the Fermi level are averaged over about 0.1 eV.", "A label such as Mg1 counts that element's sites, in the structure's order.", "The formation energy is relative to hcp Mg, tetragonal In and α-Ga."], "structure": {"cell": {"a": 9.815, "b": 4.415, "c": 8.783, "beta": 116.3}, "sites": [["Mg", "4i", 0.249, 0, 0.869], ["Mg", "4i", 0.2486, 0, 0.3792], ["Mg", "4i", 0.498, 0, 0.2591], ["In", "2a", 0, 0, 0], ["Ga", "2c", 0, 0, 0.5]], "relaxed_in": "r²SCAN", "before_relaxation": {"source": "a calculated one from the Alexandria database", "space_group": "C2/m", "cell": {"a": 10.192, "b": 4.328, "c": 9.004, "beta": 118.04}, "sites": [["Mg", "4i", 0.2505, 0, 0.872], ["Mg", "4i", 0.2564, 0, 0.3804], ["Mg", "4i", 0.4996, 0, 0.2565], ["In", "2a", 0, 0, 0], ["Ga", "2c", 0, 0, 0.5]]}}, "values": {"formation_energy_eV_per_atom": -0.075, "energy_above_hull_meV_per_atom": 42, "cohesive_energy_eV_per_atom": 2.01, "band_gap_eV": 0.0, "states_at_fermi_level_per_eV_per_atom": 0.39, "unenhanced_sommerfeld_coefficient_mJ_per_K2_per_mol_of_atoms": 0.93, "density_g_per_cm3": 3.22, "volume_Å3_per_atom": 21.32, "magnetic_order": "none", "dimensions_of_bonding": 3, "is_polar": false, "nearest_neighbours_Å": {"Mg–Ga": 3.05, "Mg–Mg": 3.05, "Mg–In": 3.12}, "neighbours": {"Mg1": "1 Ga at 3.08 Å, 8 Mg at 3.10 to 3.21 Å and 3 In (2 at 3.12 and 1 at 3.13 Å) [cuboctahedron]", "Mg2": "8 Mg at 3.05 to 3.12 Å, 3 Ga (1 at 3.06 and 2 at 3.13 Å) and 1 In at 3.14 Å [cuboctahedron]", "Mg3": "8 Mg at 3.05 to 3.21 Å, 2 Ga at 3.05 Å and 2 In at 3.18 Å [cuboctahedron]", "In": "12 Mg at 3.12 to 3.18 Å [cuboctahedron]", "Ga": "12 Mg at 3.05 to 3.13 Å [cuboctahedron]"}, "lowest_mixture_of_other_formulas": [{"formula": "Mg3In", "space_group": "Pm-3m", "share_of_atoms": 0.5, "formation_energy_eV_per_atom": -0.111, "structure_is_from": "the Materials Project"}, {"formula": "Mg5Ga2", "space_group": "Ibam", "share_of_atoms": 0.438, "formation_energy_eV_per_atom": -0.142, "structure_is_from": "the Materials Project"}, {"formula": "Mg", "share_of_atoms": 0.062}], "energy_above_that_mixture_meV_per_atom": 42}, "notes_on_the_results": {"notes": ["Another structure of this formula, one from Alexandria in space group P4/mmm, lies 20 meV per atom below the crystal. That structure has a formation energy of −0.095 eV per atom and 21.1 Å³ per atom, and is listed with 8 atoms in its primitive cell. On its own mesh of k-points, that structure's gap is zero in r²SCAN.", "No moments survive from a start with parallel spins."]}, "run_times": {"relaxation_and_ground_state": ["The learned potential PET-MAD, first guess at the structure, which DFT may not use (8 atoms): 16 s on 4 vCPUs (AMD EPYC).", "r²SCAN single point, 3 runs (8 atoms): from 11 s (192 k-points, light settings) to 19 s (192 k-points, spin-polarised, light settings) on 4 vCPUs (Intel Xeon), summing to 42 s.", "r²SCAN single point (8 atoms, 540 k-points): 7 s on 16 vCPUs (Intel Xeon).", "r²SCAN relaxation, 2 runs (8 atoms): 19 s (240 k-points, 4 steps) and 28 s (540 k-points, 5 steps) on 16 vCPUs (Intel Xeon).", "r²SCAN single point with band energies (8 atoms, 288 k-points, bands at 346 k-points): 8 s on 16 vCPUs (Intel Xeon).", "Together these used 20 vCPU-minutes."]}}